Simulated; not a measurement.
{"formula": "Rb2YAcS4", "space_group": "P2/m", "property": "spin–orbit splittings at the band edges", "method": {"name": "r²SCAN with spin–orbit coupling", "program": "dft", "known_error": "In our tests on 11 semiconductors with no atom heavier than tellurium, r²SCAN's split-off energies were typically 5% under the measured ones (in Carrier and Wei, arXiv:cond-mat/0403409), while its gaps are usually too narrow, and its spin splittings have had only one test against measurement (Sakano et al., arXiv:1205.3005)."}, "notes": ["The bands, and so the gap, were made self-consistent with spin–orbit coupling, with no atom moved.", "The crystal has an inversion, which with time reversal keeps every level twofold, so no band's spins are split.", "Coordinates of k are in the reciprocal axes of the conventional cell.", "The remaining notes are on the crystal's structure and ground state.", "The gap in r²SCAN+rVV10 is typically 20 to 30% too narrow, by our tests."], "values": {"r²SCAN_gap_without_the_coupling_eV": 2.84, "r²SCAN_gap_with_the_coupling_eV": 2.78, "valence_top_at": "Γ", "conduction_bottom_at": "zone-boundary point k = (0.5, 0.5, −0.5)", "valence_spin_splitting_meV": 0, "valence_spin_splitting_coefficient_α_eV_Å": 0, "conduction_spin_splitting_meV": 0, "conduction_spin_splitting_coefficient_α_eV_Å": 0}, "structure": {"cell": {"a": 7.365, "b": 4.24, "c": 8.006, "beta": 107.71}, "sites": [["Rb", "1a", 0, 0, 0], ["Rb", "1e", 0.5, 0.5, 0], ["Y", "1f", 0, 0.5, 0.5], ["Ac", "1g", 0.5, 0, 0.5], ["S", "2m", 0.2157, 0, 0.6962], ["S", "2n", 0.2465, 0.5, 0.2966]], "relaxed_in": "r²SCAN+rVV10", "starting_structure": "a calculated one from the Alexandria database"}, "ground_state": {"method": "r²SCAN+rVV10", "program": "dft", "energy_above_hull_meV_per_atom": 26, "magnetic_order": "none"}, "notes_on_the_results": {"notes": ["Without the coupling, the valence edge at Γ has three levels within 189 meV. With it, the second pair of levels there lies 149 meV lower than the first, and the third 254 meV lower. The closest fit to one threefold level has a split-off energy of 123 meV. That doesn't count as a value, since the fit misses one of the levels by 41 meV.", "Without the coupling, the conduction edge isn't a threefold level that lies clear of the other bands, so it gets no split-off energy."]}, "run_times": {"this_property": ["r²SCAN single point, 2 runs (8 atoms): 8 s (36 k-points) and 21 s (168 k-points) on 4 vCPUs (Intel Xeon).", "r²SCAN single point with band energies, 2 runs (8 atoms, 36 k-points): 16 s (bands at 20 k-points) and 29 s (bands at 100 k-points) on 4 vCPUs (Intel Xeon).", "r²SCAN+SOC single point with band energies (8 atoms, 36 k-points, with a search for the band edges over many further k-points): 2.2 min on 16 vCPUs (Intel Xeon).", "Together these used 41 vCPU-minutes."]}}